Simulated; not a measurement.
{"title": "Selective deposition: TiI₄ [titanium tetraiodide] on a layer of the inhibitor aniline on bare Ru(0001)", "layer": {"each_molecule_binds_by": "aniline → C₆H₆N* + ½ H₂", "molecules_in_the_full_cell": 3, "molecules_per_nm2": 1.9, "note": "The layer is taken as given here, whether or not it would form and last at a process's temperature."}, "notation": "A star marks what is bound to the surface, and an inhibitor's group is written as its formula in square brackets.", "series": [{"series": "Selective deposition: TiI₄ [titanium tetraiodide] on a layer of aniline on each surface", "what_changes": "the surface"}, {"series": "Selective deposition: each precursor on a layer of aniline on bare Ru(0001)", "what_changes": "the precursor"}, {"series": "Selective deposition: TiI₄ [titanium tetraiodide] on a layer of each inhibitor on bare Ru(0001)", "what_changes": "the inhibitor"}], "method": {"slab": "The slab was cut from the bulk crystal, with 4 atomic layers. The lowest 2 are held at the bulk's places. Its pattern was then repeated in a wider cell. Learned potentials proposed the layer's packing. For this record DFT relaxed all but the 50 held atoms of the slab's 139 (Ru₁₀₀C₁₈H₁₈N₃), in a periodic cell of 13.49 by 13.49 Å at 120° (1.57 nm²) that is 27.5 Å high. Those atoms and that height are the full layer's.", "dft": "Plane-wave PAW DFT, with a cutoff of 510 eV (around which the plane waves fade out), a 2×2 mesh of k-points shifted from Γ by 0.5 and 0.5 of a step, Gaussian smearing of 0.2 eV and a dipole correction. Each gas is one molecule in a box, at the same cutoff. Structures were converged on r²SCAN+rVV10's own forces, to 0.05 eV/Å, or at worst 0.1, unless a doubt says otherwise, by our optimiser, in which a learned potential only chooses the next point. Each energy is then a single point with a search for lower electronic states, magnetic ones included. The values in optB88-vdW and rev-vdW-DF2 are such single points on r²SCAN+rVV10's structures, and not those methods' own minima or saddles.", "search": "The structures were proposed by the potential PET-MAD (PET-MAD-S 1.6, learned from r²SCAN without spin), with D3(BJ) added. For binding, the whole precursor was dropped on the layer from up to 32 starts, and the lowest were briefly annealed with the layer. A reaction's own start counts as bound too, unless the potential's way in to it has a hump that would hinder it. A lower start behind such a hump is noted, or listed as a reaction if it binds by over 1.8 eV. Each search's energies count from the lowest, in DFT, of a few forms of the layer alone, among them any lower one that it had itself made. These reactions were searched, unless a note says otherwise: the sort that is fastest on the clean face and up to two others, at the roomiest places that the layer leaves, and the likeliest of a few sorts of attack on the inhibitor. For each, the precursor was lowered into the layer from up to 32 starts, held with its bonds half made, and annealed. The lowest structures were climbed to saddles, or scanned along those bonds. Where the top was low, the precursor was also drawn back out by stages, to look for a higher point on its way in. DFT then converged the best path's top and its products, but didn't follow the path between them. A saddle has a negative curvature in DFT along the reacting bonds, and may have soft unstable motions besides. Where none was reached, the top is a structure that springs held, without the springs' energy, which can lie above or below the true saddle. Where the way in has a top too, the values are for the one whose free energy at 500 K is estimated to be higher, and each rate takes whichever is higher by its own method and temperature. A second learned potential also annealed some of the best structures, and its structure is used where DFT found that clearly lower. A lower pose or path, or another reaction altogether, may exist.", "states": "All of these are r²SCAN+rVV10's, unless a key names another method. An atom's number is its place in the cell, and a bonded neighbour is any atom within about 1.3 times the sum of the covalent radii, which at a saddle can be a mere contact. Energies count from the surface before the step, with any arriving gas far away. Atoms' moments are Hirshfeld's. The dipole is the whole cell's, and is positive where its positive end is on top. The room above a site is the mean distance to the inhibitors' nearest heavy atom from points 1.5, 3 and 4.5 Å above it, each counted up to 6 Å. Positions are those of the precursor and the atoms that hold it, with the vacuum along +z.", "rates": "Rates are by transition-state theory, from each named method's energies on r²SCAN+rVV10's structures, with a value for each temperature. The spread is the range of the methods' logarithms. rev-vdW-DF2 and optB88-vdW are close kin, so their agreement shows little. Gases are ideal, with their translation, rigid rotation, symmetry number and spin. Vibrations from the clean face are r²SCAN+rVV10's harmonic ones for the same sort of state without the inhibitor, so they leave out any entropy that crowding takes. Estimated vibrations come from a rule of ours, which turns a gas's rigid motions into soft vibrations and is fitted to calculated ones, so their prefactors are only typical ones. On 919 calculated states, most of them outside that fit, it misses the free energy's thermal part by 12% on average (about 13-fold in a rate at 280 °C), and by far more with bulky ligands, so it's shifted to match a like calculated state where there is one. Every site is taken to cover 0.2 nm², to match the calculated one, to ignore its neighbours and to trap each molecule that strikes it while it's empty. Desorption follows from that by detailed balance. “At once” marks a constant over kT/h, about 10¹³ s⁻¹, where this theory fails and no spread is given. A reaction's rate is how fast an unreacted site is converted for good, if that were its only reaction. A product can fall back until its by-product leaves, or until a further step uses it up, which is assumed to take a second. Only the time that a site spends unreacted is counted, so a rate can exceed that step's. The rate includes the wait for a molecule, so it can't exceed the collisions, and methods that all reach that limit may still differ on the barrier. Tunnelling, other conformers and a weakly bound molecule's free gliding are left out, so the spread isn't the whole error. These are single steps on an ideal face, and not rates of growth."}, "known_errors": ["This method's transition states missed our check against measurements: r²SCAN+rVV10 put 18 of 19, mostly of small molecules on silicon and metals, lower against the gas than experiments do, and was off by 0.38 eV on average (76% of their mean size, or 3.7 decades in a rate at 250 °C), and rev-vdW-DF2 by 0.30 eV (59%). A second check judged r²SCAN+rVV10's mean errors by pass marks that we fixed beforehand. Its measurements are mostly of small molecules, and its desorptions mostly of weakly bound ones, near 200 K. The 55 free-energy barriers to desorption from metals were 22% off, mostly too high, which passes, but is no better than guessing one value for all (rev-vdW-DF2 was 30% off, mostly too low, and misses). Without Au and Ag r²SCAN+rVV10's error is 32%, which would miss. The 31 on bare oxides and graphite were 18% off, which passes (rev-vdW-DF2 was 29% off, and misses). The 20 prefactors of desorption were 1.5 decades off, mostly too high, which only just passes, but is no better than guessing one value for all. The 16 free-energy barriers to a first reaction on metals were 26% off, mostly too low, which misses (rev-vdW-DF2 was 26% off, mostly too low, and misses). The 14 free-energy barriers to a layer's decomposition on metals were 51% off, mostly too high, which misses, and is no better than guessing one value for all (rev-vdW-DF2 was 50% off, and misses). The worst was four times too high, in a perfect layer that left its fragments no free site, and 3 more layers gave no value. The 10 chances that a precursor reacts at a collision were 4.2 decades off, too high in 8, which misses, and is no better than guessing one value for all (rev-vdW-DF2 was 4.0 decades off, too high in 8, and misses). About half of those references are our estimates from the dose that saturates a face, whereas the calculation is for its best site. The 12 chances that H₂ or CH₄ reacts at a collision with a metal were 1.6 decades off, too high in 12, which passes (rev-vdW-DF2 was 1.0 decades off, too high in 10, and passes). The 43 full layers' densities were 27% off, which misses. On metals the outcome was right for 42 of 43 molecules that react on heating, and 18 of 27 that leave whole, which misses. Another 5 of its slowest cases hadn't ended. No rate was checked for a precursor of Mo, Ru or Hf, on a native oxide, or for any precursor on a layer.", "The layer is one packing in a small periodic cell, on an ideal slab, and a missing molecule repeats in every cell. A real layer has a range of gaps, and boundaries and dirt, and can spread aside to make room. A co-reactant can also change it, as by hydrolysing a silane's remaining ligands. So these numbers don't say whether a real film grows. No barrier in a layer has been checked against a measurement.", "Forty cases on layers were searched again, from another seed and with twice the effort. In r²SCAN+rVV10, 76 bound states moved by 0.06 eV on average (5% of the binding), and three were lower by 0.2 to 0.9 eV. 126 reactions' tops moved by 0.15 eV (13% of their mean distance from the gas's level): 12 were lower by 0.2 to 1.3 eV, and 14 higher by 0.2 to 1.0. So the fastest rate at 250 °C moved over a hundredfold on 17 of 75 faces. Both searches share their potentials and their rules for sites, and can miss the same path.", "Outside the rates, energies are electronic ones, extrapolated to no smearing, with no zero-point, thermal or entropy terms and no spin–orbit coupling. They hold for this slab and coverage, and the slab's size wasn't varied for this case.", "These are calculated steps on ideal slabs, and no forecast of whether or where a film grows, even where the methods agree. A rule that we built on such steps called 22 of 50 published cases of selective deposition rightly (44%), where always saying “no selectivity” gets 25."], "on_the_full_layer": {"the_layer_alone": {"room_above_the_roomiest_site_Å": 3.2, "work_function_eV": 3.72, "dipole_e_Å": 1.22}, "binding": {"value": {"quantity": "adsorption energy of the whole precursor, which is negative where it binds", "eV": {"r²SCAN+rVV10": -3.57, "optB88-vdW": -2.9, "rev-vdW-DF2": -3.12}, "agreement": "The slab's 3 methods with dispersion agree on the sign, and span 0.67 eV, or 19% of r²SCAN+rVV10's value."}, "held_by": "bonding of its Ti to the face's Ru, bonding of its I to the face's Ru and hydrogen bonding of its I to an inhibitor's H", "shortest_distances_Å": {"its I to the face's Ru": 2.71, "its Ti to the face's Ru": 2.41}, "height_of_its_Ti_above_the_undisturbed_layer's_highest_heavy_atom_Å": -0.1, "bader_charge_of_the_bound_molecule_e": -0.17}, "reactions": [{"sort": "scission of its Ti–I bond", "equation": "TiI₄ → TiI₃* + I*"}, {"sort": "the reaction of a pose as DFT relaxed it", "equation": "TiI₄ → its products* (Ti–I parted)", "outcome": "A pose that the learned potential had reached from the gas, with springs keeping the precursor whole, reacted as DFT relaxed it. No barrier before that pose was searched for.", "values": [{"quantity": "reaction energy with all the products on the surface, from the layer and the gas apart", "eV": {"r²SCAN+rVV10": -2.79, "optB88-vdW": -2.36, "rev-vdW-DF2": -2.25}, "agreement": "The slab's 3 methods with dispersion agree on the sign, and span 0.54 eV, or 19% of r²SCAN+rVV10's value."}], "states": [{"state": "the products on the surface", "energy_eV": -2.79, "height_of_its_Ti_above_the_undisturbed_layer's_highest_heavy_atom_Å": 2.0, "bonded_neighbours_Å": {"Ti140": "N101 2.06, I141 2.61, I142 2.62, I144 2.64"}, "bader_charges_e": {"Ti140": 1.65}, "moments_muB": {"cell": 0.88, "Ti140": 0.82}, "work_function_eV": 4.78, "dipole_e_Å": 0.29}]}], "not_searched": ["No further reaction was searched, since in the learned potential the precursor reacts freely with the face itself."], "note_on_the_rates": "The bound precursor hardly leaves at these temperatures, so its metal is taken up however slowly it then reacts.", "rates": {"celsius": [250, 400, 550], "gas_pressure_Pa": 10, "log10_collisions_with_a_site_per_second": [4.0, 3.9, 3.9], "the_whole_molecule": {"vibrations": "estimated", "entropy_of_adsorption_J_per_mol_K_at_400_C_and_1_bar": -201, "desorption": {"log10_prefactor_per_second_at_400_C": 18.2, "arrhenius_activation_energy_eV_at_400_C": {"r²SCAN+rVV10": 3.49, "rev-vdW-DF2": 3.03, "optB88-vdW": 2.82}, "log10_rate_constant_per_second": {"r²SCAN+rVV10": [-15.4, -7.9, -3.2], "rev-vdW-DF2": [-11.1, -4.5, -0.4], "optB88-vdW": [-9.0, -2.9, 0.9], "spread": [6.4, 5.0, 4.1]}}, "log10_share_of_sites_taken_if_it_did_not_react": {"r²SCAN+rVV10": [0.0, 0.0, 0.0], "rev-vdW-DF2": [0.0, 0.0, 0.0], "optB88-vdW": [0.0, 0.0, 0.0], "spread": [0.0, 0.0, 0.0]}}, "reactions": [{"equation": "TiI₄ → TiI₃* + I*"}, {"equation": "TiI₄ → its products* (Ti–I parted)", "note": "No barrier was found on the path to its product. By r²SCAN+rVV10 at 250 °C its product mostly falls back, so its rate rests on the assumed further step, and would be higher if that is quicker.", "vibrations": "estimated", "log10_rate_per_site_per_second_if_it_were_the_only_reaction": {"r²SCAN+rVV10": [-7.4, -5.6, -4.4], "rev-vdW-DF2": [-8.2, -6.2, -4.9], "optB88-vdW": [-5.1, -3.8, -3.0], "spread": [3.1, 2.4, 1.9]}}]}}, "on_the_layer_with_one_molecule_missing": {"the_layer_alone": {"room_above_the_roomiest_site_Å": 4.9, "work_function_eV": 4.07, "dipole_e_Å": 0.94}, "binding": {"notes_on_the_results": {"doubts": ["No sound bound state of the whole precursor was found, but a pose reacted as DFT relaxed it."]}}, "reactions": [{"sort": "scission of its Ti–I bond", "equation": "TiI₄ → TiI₃* + I*", "outcome": "DFT converged a saddle. On the way in between the inhibitors, the potential found no hump that lay above both its own top of the reaction and a level 1.1 eV under the gas.", "doubts": ["Some of these results are doubtful; see the notes after them."], "values": [{"quantity": "energy of the saddle, from the layer and the gas apart", "eV": {"r²SCAN+rVV10": -5.86, "optB88-vdW": -4.95, "rev-vdW-DF2": -5.14}, "agreement": "The slab's 3 methods with dispersion agree on the sign, and span 0.91 eV, or 16% of r²SCAN+rVV10's value."}, {"quantity": "reaction energy with all the products on the surface, from the layer and the gas apart", "eV": {"r²SCAN+rVV10": -5.93, "optB88-vdW": -4.99, "rev-vdW-DF2": -5.2}, "agreement": "The slab's 3 methods with dispersion agree on the sign, and span 0.94 eV, or 16% of r²SCAN+rVV10's value."}], "states": [{"state": "the reaction's top", "energy_eV": -5.86, "lengths_Å": {"Ti127–I129": 4.41, "I129–Ru94": 2.72}, "height_of_its_Ti_above_the_undisturbed_layer's_highest_heavy_atom_Å": -0.2, "bonded_neighbours_Å": {"Ru94": "9 Ru at 2.57 to 2.72, I129 2.72", "Ti127": "Ru76 2.36, Ru85 2.51, Ru81 2.61, I128 2.66, I130 3.04, I131 3.29", "I129": "Ru94 2.72, Ru90 2.76, Ru89 2.77"}, "bader_charges_e": {"Ru94": 0.01, "Ti127": 1.42, "I129": -0.26}, "work_function_eV": 4.36, "dipole_e_Å": 0.65}, {"state": "the products on the surface", "energy_eV": -5.93, "lengths_Å": {"Ti127–I129": 4.01, "I129–Ru94": 2.72}, "height_of_its_Ti_above_the_undisturbed_layer's_highest_heavy_atom_Å": -0.2, "bonded_neighbours_Å": {"Ru94": "9 Ru at 2.57 to 2.72, I129 2.72", "Ti127": "Ru85 2.29, Ru76 2.52, Ru81 2.67, I128 2.66, I130 3.06, I131 3.08", "I129": "Ru94 2.72, Ru89 2.77, Ru90 2.77"}, "bader_charges_e": {"Ru94": 0.0, "Ti127": 1.42, "I129": -0.27}, "work_function_eV": 4.3, "dipole_e_Å": 0.7}], "positions_Å": {"the reaction's top": "Ru76 -1.28 0.73 12.32; Ru77 -4.03 0.76 12.30; Ru81 -2.68 3.13 12.32; Ru82 -5.37 3.12 12.30; Ru85 0.03 3.09 12.36; Ru86 -4.02 5.44 12.31; Ru89 1.34 5.43 12.31; Ru90 -1.32 5.47 12.31; Ru94 0.03 7.78 12.31; Ru97 -2.70 -1.53 12.30; Ti127 -1.28 2.08 14.25; I128 0.12 2.08 16.51; I129 0.02 6.28 14.58; I130 -3.79 3.74 14.66; I131 -3.38 -0.40 14.71"}, "notes_on_the_results": {"doubts": ["Its saddle wasn't followed down to the reactants and the products.", "Bonds that the equation doesn't show have changed in the reaction's top (Ti127–I130 and Ti127–I131 parted), and its energy includes that.", "Bonds that the equation doesn't show have changed in the products on the surface (Ti127–I130 and Ti127–I131 parted), and its energy includes that."]}}, {"sort": "the reaction of a pose as DFT relaxed it", "equation": "TiI₄ → its products* (Ti–I parted)", "outcome": "A pose that the learned potential had reached from the gas, with springs keeping the precursor whole, reacted as DFT relaxed it. No barrier before that pose was searched for.", "values": [{"quantity": "reaction energy with all the products on the surface, from the layer and the gas apart", "eV": {"r²SCAN+rVV10": -6.02, "optB88-vdW": -5.02, "rev-vdW-DF2": -5.27}, "agreement": "The slab's 3 methods with dispersion agree on the sign, and span 1.00 eV, or 17% of r²SCAN+rVV10's value."}], "states": [{"state": "the products on the surface", "energy_eV": -6.02, "height_of_its_Ti_above_the_undisturbed_layer's_highest_heavy_atom_Å": -0.2, "bonded_neighbours_Å": {"Ti127": "Ru81 2.34, Ru85 2.42, Ru76 2.94, Ru90 3.16, I131 2.88, I128 2.88, I130 2.90, I129 2.91"}, "bader_charges_e": {"Ti127": 1.38}, "work_function_eV": 3.87, "dipole_e_Å": 1.07}]}], "not_searched": ["No further reaction was searched, since in the learned potential the precursor reacts freely with the face itself."], "rates": {"celsius": [250, 400, 550], "gas_pressure_Pa": 10, "log10_collisions_with_a_site_per_second": [4.0, 3.9, 3.9], "reactions": [{"equation": "TiI₄ → TiI₃* + I*", "vibrations": "from the clean face", "log10_reverse_rate_constant_per_second": {"r²SCAN+rVV10": [11.8, 12.0, 12.1], "rev-vdW-DF2": [12.0, 12.1, 12.2], "optB88-vdW": [12.1, 12.2, 12.2], "spread": [0.3, 0.2, 0.1]}, "log10_chance_that_a_colliding_molecule_reacts_before_it_leaves": {"r²SCAN+rVV10": [0.0, 0.0, 0.0], "rev-vdW-DF2": [0.0, 0.0, 0.0], "optB88-vdW": [0.0, 0.0, 0.0], "spread": [0.0, 0.0, 0.0]}, "log10_rate_per_site_per_second_if_it_were_the_only_reaction": {"r²SCAN+rVV10": [4.0, 3.9, 3.9], "rev-vdW-DF2": [4.0, 3.9, 3.9], "optB88-vdW": [4.0, 3.9, 3.9], "spread": [0.0, 0.0, 0.0]}}, {"equation": "TiI₄ → its products* (Ti–I parted)", "note": "No barrier was found on the path to its product, so its rate is an upper limit.", "vibrations": "estimated", "log10_rate_per_site_per_second_if_it_were_the_only_reaction": {"r²SCAN+rVV10": [4.0, 3.9, 3.9], "rev-vdW-DF2": [4.0, 3.9, 3.9], "optB88-vdW": [4.0, 3.9, 3.9], "spread": [0.0, 0.0, 0.0]}}]}}, "run_times": ["annealing of the layer with the learned potential PET-MAD and D3(BJ), 2 runs (126 to 139 atoms): 431 to 497 s each on 16 vCPUs (AMD EPYC).", "search for the precursor's poses on the layer with the learned potential PET-MAD and D3(BJ), 2 runs (131 to 144 atoms): 641 to 786 s each on 16 vCPUs (Intel Xeon).", "search for the precursor's reaction in the layer with the learned potential PET-MAD and D3(BJ), 2 runs (131 to 144 atoms): 1,699 to 2,958 s each on 16 vCPUs (AMD EPYC).", "r²SCAN+rVV10 relaxation of a molecule in the DFT code, with the learned potential PET-MAD choosing the steps (5 atoms): 26 s on 8 vCPUs (AMD EPYC).", "r²SCAN+rVV10 single point of a molecule in the DFT code, with a search for lower electronic states (5 atoms): 25 s on 8 vCPUs (AMD EPYC).", "r²SCAN+rVV10 relaxation, with the learned potential PET-MAD choosing the steps, 10 runs (126 to 144 atoms): 83 to 2,623 s each on 16 vCPUs (AMD EPYC, Intel Xeon).", "anneals by molecular dynamics, and relaxations with a learned potential, and not DFT, 3 runs (131 to 144 atoms): 134 to 191 s each on one shared H100.", "r²SCAN+rVV10 single point, with a search for lower electronic states, 9 runs (126 to 144 atoms): 1,279 to 4,932 s each on 16 vCPUs (AMD EPYC, Intel Xeon).", "r²SCAN+rVV10 relaxation, with the learned potential PET-MAD choosing the steps (144 atoms): 1,193 s on 32 vCPUs (Intel Xeon).", "r²SCAN+rVV10 single point, with a search for lower electronic states (144 atoms): 738 s on 32 vCPUs (Intel Xeon).", "r²SCAN+rVV10 search for a saddle in the DFT code, with the learned potential PET-MAD choosing the steps, 3 runs (131 to 144 atoms): 795 to 2,179 s each on 16 vCPUs (AMD EPYC, Intel Xeon).", "rev-vdW-DF2 single point, with a search for lower electronic states, 8 runs (126 to 144 atoms): 465 to 1,533 s each on 16 vCPUs (AMD EPYC, Intel Xeon).", "optB88-vdW single point, with a search for lower electronic states, 8 runs (126 to 144 atoms): 659 to 2,501 s each on 16 vCPUs (AMD EPYC, Intel Xeon).", "rev-vdW-DF2 single point of a molecule in the DFT code, with a search for lower electronic states (5 atoms): 57 s on 8 vCPUs (Intel Xeon).", "optB88-vdW single point of a molecule in the DFT code, with a search for lower electronic states (5 atoms): 51 s on 8 vCPUs (Intel Xeon).", "rev-vdW-DF2 single point, with a search for lower electronic states (144 atoms): 337 s on 32 vCPUs (AMD EPYC).", "optB88-vdW single point, with a search for lower electronic states (144 atoms): 334 s on 32 vCPUs (AMD EPYC)."]}